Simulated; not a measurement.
{"formula": "HfCrCo", "space_group": "Amm2", "property": "electric field gradients and quadrupole couplings", "method": {"name": "r²SCAN", "program": "dft", "known_error": "In our tests on 74 crystals, none a known magnet or with a U, 83 quadrupole couplings lay typically 10% from the measured ones, but small ones can be far off, and in four salts with nearly degenerate d orbitals Fe's Mössbauer splittings were mostly 1.6 to 3 times too large."}, "notes": ["The gradients are for atoms at rest. Vzz is the tensor's principal value of largest size. A coupling is the size of eQVzz/h, for the isotope's tabulated quadrupole moment Q (Stone, IAEA, INDC(NDS)-0833, 2021). A site's number counts its element's sites in the structure's order.", "Spin–orbit coupling is left out, which can move the gradients at and beside Hf. In our tests it moved some heavy elements' by next to nothing, and Bi's in Bi₂Se₃ by over half.", "The remaining notes are on the crystal's structure and ground state.", "r²SCAN puts the magnetic metals Cr, Fe and Co too low in energy beside many of their compounds, so one that has been made can seem unstable, most of all where that element is among its competing phases.", "r²SCAN can give a metal moments that are too large, or that the real one lacks, and can choose the wrong order."], "caution": "Some of these results are doubtful; see the notes after them.", "structure": {"cell": {"a": 8.187, "b": 4.885, "c": 8.748}, "sites": [["Hf", "4c", 0.1912, 0, 0], ["Hf", "4c", 0.3165, 0, 0.3309], ["Cr", "2a", 0, 0, 0.4956], ["Cr", "2b", 0.5, 0, 0.829], ["Cr", "4d", 0, 0.244, 0.2482], ["Co", "4c", 0.2511, 0, 0.6633], ["Co", "4e", 0.5, 0.2464, 0.0806]], "relaxed_in": "r²SCAN", "starting_structure": "a calculated one, made by putting other elements into a structure from the Materials Project or the Crystallography Open Database and relaxing it with the learned potential PET-OMat"}, "values": {"sites": {"Hf1": {"Vzz_1e21_V_per_m2": -5.29, "asymmetry": 0.37, "isotope": "177Hf", "quadrupole_coupling_size_MHz": 431, "highest_NQR_line_MHz": 91.0}, "Hf2": {"Vzz_1e21_V_per_m2": 2.38, "asymmetry": 0.95, "isotope": "177Hf", "quadrupole_coupling_size_MHz": 194, "highest_NQR_line_MHz": 37.6}, "Cr1": {"Vzz_1e21_V_per_m2": -0.69, "asymmetry": 0.93, "isotope": "53Cr", "quadrupole_coupling_size_MHz": 2.51, "highest_NQR_line_MHz": 1.42}, "Cr2": {"Vzz_1e21_V_per_m2": -3.52, "asymmetry": 0.05, "isotope": "53Cr", "quadrupole_coupling_size_MHz": 12.8, "highest_NQR_line_MHz": 6.39}, "Cr3": {"Vzz_1e21_V_per_m2": 0.76, "asymmetry": 0.64, "isotope": "53Cr", "quadrupole_coupling_size_MHz": 2.74, "highest_NQR_line_MHz": 1.46}, "Co1": {"Vzz_1e21_V_per_m2": -4.11, "asymmetry": 0.34, "Vzz_axis": "at 54° to its shortest bond (to Co)", "isotope": "59Co", "quadrupole_coupling_size_MHz": 41.7, "highest_NQR_line_MHz": 8.83}, "Co2": {"Vzz_1e21_V_per_m2": -4.14, "asymmetry": 0.43, "Vzz_axis": "towards a neighbouring Cr", "isotope": "59Co", "quadrupole_coupling_size_MHz": 42.1, "highest_NQR_line_MHz": 8.84}}}, "ground_state": {"method": "r²SCAN", "program": "dft", "energy_above_hull_meV_per_atom": 197, "magnetic_order": "ferrimagnetic"}, "notes_on_the_results": {"notes": ["By Löwdin's projections, Co1's d orbitals hold 7.76 electrons, and dxy + dx²−y² − (dxz + dyz)/2 − dz² is −0.05, with z along the axis of Vzz; Co2's d orbitals hold 7.73 electrons, and dxy + dx²−y² − (dxz + dyz)/2 − dz² is −0.08, with z along the axis of Vzz. These counts move charge from anions to cations, so they compare only between sites with like neighbours, and to about 0.03 electron. A positive imbalance makes Vzz more positive, but uneven p orbitals, which aren't counted, often outweigh it.", "At Hf1, Hf2, Cr1, Cr2 and Cr3, a coarser mesh of k-points may change the gradient by up to a quarter, or by 0.04 × 10²¹ V/m² where it is small.", "The gradients are those of the magnetic state, whose order, uneven filling of the orbitals or slight distortion can give a site a gradient or an asymmetry that the structure's symmetry forbids. Where it makes a site's atoms differ, the largest is given. Vzz runs from −4.14 to −3.94 at Co2 and from +0.72 to +0.76 at Cr3. An NQR line leaves out the hyperfine field of that order, which would split it.", "Where the asymmetry is near 1, Vzz's sign and axis say little.", "The remaining notes are on the crystal's structure and ground state.", "In its magnetic order, a distortion strains the crystal by up to 1.2% and shifts atoms by up to 0.03 Å, which is averaged out in the structure that is given."]}, "run_times": {"this_property": ["r²SCAN single point with electric field gradients, 2 runs (12 atoms, spin-polarised): 3.0 min (500 k-points) and 10 min (1,080 k-points) on 16 vCPUs.", "r²SCAN single point (12 atoms, 480 k-points, spin-polarised): 4.4 min on 16 vCPUs (AMD EPYC).", "Together these used 4.8 vCPU-hours."]}}